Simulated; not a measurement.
{"formula": "FeOCl", "space_group": "Pmmn", "property": "the elastic constants, and the bulk, shear and Young's moduli, in a hybrid", "method": {"name": "small strains in a hybrid, starting from the crystal as relaxed in HSEsol", "program": "dft", "run_in": "HSEsol", "as_run": ["The DFT code strained the relaxed crystal in HSEsol. Its stresses aren't corrected for its coarse k-mesh, since r²SCAN may not hold this insulator's state."], "by_quantity": ["bulk modulus: HSEsol, Hill's mean"], "in_general": "The crystal is strained slightly along each independent direction, in the hybrid that relaxed it and its own magnetic order. Each cell's atoms are relaxed on a coarse k-mesh, and r²SCAN's change of stress on a fine one corrects for that, except in a magnetic or correlated insulator, or where a strain nearly closes r²SCAN's gap. The moduli are Hill's means at 0 K. The DFT code relaxes the crystal and each strained cell's atoms, and gives the stresses. Our own scripts combine them and fit the constants."}, "caution": "Some of these results are doubtful; see the notes after them.", "values": {"bulk_modulus_in_GPa": 26, "shear_modulus_in_GPa": 17, "Young's_modulus_in_GPa": 41}, "structure": {"origin_choice": 2, "cell": {"a": 3.281, "b": 3.742, "c": 8.329}, "sites": [["Fe", "2a", 0.25, 0.25, 0.1074], ["O", "2b", 0.25, 0.75, 0.0439], ["Cl", "2b", 0.25, 0.75, 0.6895]], "relaxed_in": "HSEsol", "starting_structure": "a measured one from the Crystallography Open Database"}, "notes_on_the_results": {"notes": ["The DFT code strained the relaxed crystal in HSEsol. Its stresses aren't corrected for its coarse k-mesh, since r²SCAN may not hold this insulator's state.", "Elastic constants in GPa (atoms relaxed under strains of about 1%, x along a and y in the plane of a and b, averaged over magnetic domains): C₁₁ = 152, C₁₂ = 51.1, C₁₃ = 2.4, C₂₂ = 143, C₂₃ = 1.9, C₃₃ = 5.9, C₄₄ = 2.2, C₅₅ = 2.7, C₆₆ = 58.2.", "A polycrystal, by Hill's mean: bulk modulus 25.8 GPa, shear modulus 16.8 GPa, Young's modulus 41.4 GPa, Poisson's ratio 0.23. The crystal is so anisotropic that the mean is only a rough guide, since Reuss's and Voigt's bounds put the bulk modulus between 5.8 and 45.8 GPa and the shear modulus between 4.6 and 29.0 GPa."]}, "run_times": {"this_calculation": ["HSEsol relaxation in a fixed cell for the elastic constants, 9 runs (12 atoms, 32 k-points, spin-polarised): from 2.9 min (2 steps) to 9.5 min (7 steps) on 16 vCPUs, summing to 58 min."]}}